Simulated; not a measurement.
{"formula": "MnV(PO4)2", "space_group": "P1", "property": "altermagnetism and spin splitting", "method": {"name": "r²SCAN+U (U = 1.7 eV on Mn and 1 eV on V)", "program": "dft", "known_error": "Its classing of a given order agreed with a second analysis for all 137 antiferromagnets in our tests, so it is as sure as the calculated order and structure."}, "notes": ["These values belong to the calculated collinear order, which may well not be the real one, and another order would have others.", "The remaining notes are on the crystal's structure and ground state.", "In our tests on oxides, the gap in r²SCAN with a U missed measured ones by 0.5 eV on average, and was about as often too wide as too narrow.", "r²SCAN+U can choose the wrong magnetic order, or give one to a crystal that really has none.", "With a U, an order of the d orbitals can distort a crystal far more than it really does."], "caution": "The crystal's structure or ground state is in some doubt; see the notes after the results.", "values": {"is_altermagnet": false, "largest_spin_moment_within_a_sphere_μB": 4.33}, "structure": {"cell": {"a": 8.428, "b": 8.505, "c": 8.506, "alpha": 119.11, "beta": 119.5, "gamma": 90.43}, "sites": [["Mn", "1a", 0, 0, 0], ["Mn", "1a", 0.1381, 0.8585, 0.709], ["Mn", "1a", 0.6389, 0.3547, 0.7112], ["V", "1a", 0.2806, 0.7132, 0.4281], ["V", "1a", 0.493, 0.498, 0.0001], ["V", "1a", 0.7826, 0.2096, 0.4199], ["P", "1a", 0.0924, 0.3145, 0.9199], ["P", "1a", 0.1843, 0.3988, 0.5073], ["P", "1a", 0.3864, 0.8953, 0.209], ["P", "1a", 0.6006, 0.1046, 0.9203], ["P", "1a", 0.6793, 0.6002, 0.4946], ["P", "1a", 0.8859, 0.8143, 0.2068], ["O", "1a", 0.0185, 0.3508, 0.5254], ["O", "1a", 0.0515, 0.8054, 0.3903], ["O", "1a", 0.0855, 0.1218, 0.8971], ["O", "1a", 0.1239, 0.4747, 0.1281], ["O", "1a", 0.1614, 0.2448, 0.3032], ["O", "1a", 0.1896, 0.5917, 0.5348], ["O", "1a", 0.2214, 0.9062, 0.0259], ["O", "1a", 0.2526, 0.3512, 0.8913], ["O", "1a", 0.3326, 0.8682, 0.3409], ["O", "1a", 0.3798, 0.4274, 0.7011], ["O", "1a", 0.4069, 0.9432, 0.7503], ["O", "1a", 0.4499, 0.7336, 0.0938], ["O", "1a", 0.5211, 0.6605, 0.5206], ["O", "1a", 0.5518, 0.0889, 0.3758], ["O", "1a", 0.5783, 0.2707, 0.8893], ["O", "1a", 0.6255, 0.5278, 0.2626], ["O", "1a", 0.6459, 0.1709, 0.1458], ["O", "1a", 0.6981, 0.4347, 0.5264], ["O", "1a", 0.7236, 0.6194, 0.0391], ["O", "1a", 0.7608, 0.0488, 0.8953], ["O", "1a", 0.8204, 0.9732, 0.3227], ["O", "1a", 0.8717, 0.7573, 0.6534], ["O", "1a", 0.8951, 0.2849, 0.7273], ["O", "1a", 0.9398, 0.8454, 0.076]], "relaxed_in": "r²SCAN+U (U = 1.7 eV on Mn and 1 eV on V)", "starting_structure": "a calculated one from the Materials Project"}, "ground_state": {"method": "r²SCAN+U", "program": "dft", "energy_above_hull_meV_per_atom": 17, "magnetic_order": "antiferromagnetic", "kind_of_order_is_decided_in_this_method": false}, "notes_on_the_results": {"notes": ["In the calculated order, spins are opposed in all of the Mn2–V1 pairs at 2.94 Å and in all of the Mn1–Mn2 pairs at 2.98 Å. An element's sites are numbered as they come in the structure. The real crystal's pattern can be another.", "It isn't an altermagnet, since a translation takes one spin's atoms to the other's, which makes the two spins' bands the same at every k-point. None of the orders that were searched is one.", "The remaining notes are on the crystal's structure and ground state.", "The crystal's relaxation began in space group R3 with 36 atoms in the primitive cell, and didn't keep that symmetry.", "The magnetic order is undecided, since the lowest states are too close to rank with confidence."]}}